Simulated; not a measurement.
{"formula": "Sr6Ge5N2", "space_group": "Pmmn", "property": "orbital make-up of the electronic states", "method": {"name": "r²SCAN, with Löwdin's projections of the states", "program": "our DFT code", "known_error": "In our tests on 61 crystals, our DFT code and VASP agreed within 0.05 eV on a centre and 1 point on a share nine times in ten, but another choice of orbitals often changes a share by 10 to 60% of itself, and typically moves a centre by 0.1 eV, or by 0.3 for an early metal's d and 0.7 for a metal's p."}, "notes": ["Our DFT code projects the states on free atoms' orbitals, made orthogonal by Löwdin's method, and our own script averages over energy, so counts and shares are approximate.", "A shell's centre is the mean energy of the middle 80% of its filled states, over all its element's atoms, and its marks are the means around their 10% and 90% points. Its count includes its share of the bonds, so a formally empty shell has one too.", "What a shell has below the lowest energy that is counted, as in the 2s bands of N, O and F, is left out, so its count can be short.", "Energies are from the Fermi level, and states are counted down to −12 eV, or −17 for Ge 4s. A shell may have gaps between its marks, so its centre is a mean and needn't be a level. Weight in a distant band can pull a mark far out, and the centre too.", "Densities of states are of both spins, and are converged to about 5%, except beside narrow peaks and in dips. Those at the Fermi level are averaged over about 0.1 eV, so beside a steep edge they take in its tail.", "The rest of the states lies in shells that aren't named, such as most elements' outer s, or in no orbital, as between the atoms. Most metals' empty p shells aren't projected on, so their neighbours' counts and shares take in part of that weight.", "The empty d shell of Sr is projected on for the shares, and not for the counts.", "The d shell of Sr is wide enough to take in part of the neighbours' states, so its weight at the Fermi level can be too high."], "values": {"filled_shells": {"Ge 4s": {"electrons_per_atom": 1.5, "centre_eV": -8.21, "lower_mark_eV": -10.9, "upper_mark_eV": -4.8}, "Ge 4p": {"electrons_per_atom": 3.3, "centre_eV": -2.29, "lower_mark_eV": -5.6, "upper_mark_eV": -0.7}, "N 2p": {"electrons_per_atom": 4.6, "centre_eV": -2.88, "lower_mark_eV": -4.8, "upper_mark_eV": -1.6}}, "states_at_the_fermi_level_per_eV_per_atom": 0.11, "mean_states_per_eV_per_atom_in_ranges_from_the_fermi_level": {"−1.5 to 0 eV": 0.33, "−0.3 to 0 eV": 0.12, "0 to 0.3 eV": 0.13, "0 to 1.5 eV": 0.33}, "shares_at_the_fermi_level_percent": {"Ge 4p": 46, "Sr 4d": 42, "N 2p": 7, "Ge 4s": 1, "the rest": 4}, "states_at_the_fermi_level_per_eV_per_atom_of_its_element": {"Sr 4d": 0.1, "Ge 4s": 0.002, "Ge 4p": 0.14, "N 2p": 0.052}}, "structure": {"origin_choice": 2, "cell": {"a": 4.024, "b": 17.988, "c": 9.112}, "sites": [["Sr", "2a", 0.25, 0.25, 0.241], ["Sr", "2b", 0.25, 0.75, 0.1626], ["Sr", "4e", 0.25, 0.0661, 0.8859], ["Sr", "4e", 0.25, 0.6104, 0.4635], ["Ge", "2a", 0.25, 0.25, 0.5804], ["Ge", "4e", 0.25, 0.0554, 0.2627], ["Ge", "4e", 0.25, 0.6194, 0.8542], ["N", "4e", 0.25, 0.1669, 0.7071]], "relaxed_in": "r²SCAN", "starting_structure": "a calculated one from the Materials Project"}, "ground_state": {"method": "r²SCAN", "program": "our DFT code", "energy_above_hull_meV_per_atom": 0, "magnetic_order": "none"}, "notes_on_the_results": {"notes": ["Within 1.5 eV of the Fermi level the density of states, per eV and atom and averaged over about 0.1 eV, is highest (0.71) at the lower end of that range. Within 1.5 eV of the Fermi level it is lowest (0.11) at the Fermi level."]}, "run_times": {"this_property": ["Our DFT code, r²SCAN single point with density of states, 2 runs (26 atoms, 108 k-points, 512-point k-mesh for the density of states): 1.8 to 2.3 min each on 16 vCPUs (AMD EPYC).", "Of these, the runs added for the analysis of the shells (methods run: r²SCAN) used 28 vCPU-minutes.", "Of these, the runs added for the analysis of the Fermi level (methods run: r²SCAN) used 36 vCPU-minutes.", "A calculation may also rest on runs that weren't added for it."]}}